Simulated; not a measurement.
{"formula": "La2NiPd3Ga4", "space_group": "P-4m2", "property": "relaxed structure and formation energy", "method": {"name": "r²SCAN", "program": "dft", "known_error": "On alloys and other crystals with few anions or none in our tests, it missed measured formation enthalpies by 0.05 eV per atom and volumes by 1.5% on average. Its competing phases and elements may have used any of our builds. Put on one zero, their energies agreed within 0.13 meV per atom in nine of ten, but about one magnetic run in fifty ended in another state."}, "notes": ["A learned potential took the relaxation's first steps, and DFT finished it. No distortion of lower symmetry was looked for, except any that an order of spins or orbitals brings, so the crystal may be unstable against one.", "The hull is built from a list of measured and predicted phases of these elements, in the same method. Most of those were relaxed by a learned potential and then loosely by DFT, which in a few left the potential's cell as it was.", "In our tests the cohesive energies of 22 transition metals missed by 0.4 eV per atom on average, and a compound carries its elements' errors in proportion.", "The states at the Fermi level are averaged over about 0.1 eV.", "A label such as Pd1 counts that element's sites, in the structure's order.", "Our list of phases has no other structure of this formula, so none was compared."], "caution": "Some of these results are doubtful; see the notes after them.", "structure": {"cell": {"a": 4.407, "c": 9.853}, "sites": [["La", "2g", 0, 0.5, 0.2438], ["Ni", "1a", 0, 0, 0], ["Pd", "1b", 0.5, 0.5, 0], ["Pd", "2g", 0, 0.5, 0.6315], ["Ga", "1c", 0.5, 0.5, 0.5], ["Ga", "1d", 0, 0, 0.5], ["Ga", "2g", 0, 0.5, 0.8864]], "relaxed_in": "r²SCAN", "before_relaxation": {"source": "a calculated one from the Alexandria database", "space_group": "P-4m2", "cell": {"a": 4.454, "c": 9.879}, "sites": [["La", "2g", 0, 0.5, 0.2442], ["Ni", "1a", 0, 0, 0], ["Pd", "1b", 0.5, 0.5, 0], ["Pd", "2g", 0, 0.5, 0.6309], ["Ga", "1c", 0.5, 0.5, 0.5], ["Ga", "1d", 0, 0, 0.5], ["Ga", "2g", 0, 0.5, 0.886]]}}, "values": {"formation_energy_eV_per_atom": -0.783, "energy_above_hull_meV_per_atom": 16, "cohesive_energy_eV_per_atom": 4.4, "band_gap_eV": 0.0, "states_at_fermi_level_per_eV_per_atom": 0.63, "unenhanced_sommerfeld_coefficient_mJ_per_K2_per_mol_of_atoms": 1.5, "density_g_per_cm3": 8.11, "volume_Å3_per_atom": 19.13, "magnetic_order": "none", "dimensions_of_bonding": 3, "is_polar": false, "nearest_neighbours_Å": {"Ni–Ga": 2.47, "Pd–Ga": 2.47, "La–Ni": 3.26}, "neighbours": {"La": "2 Ni at 3.26 Å, 6 Pd (2 at 3.26 and 4 at 3.35 Å) and 9 Ga (4 at 3.35, 4 at 3.37 and 1 at 3.52 Å)", "Ni": "4 Ga at 2.47 Å, 4 Pd at 3.12 Å and 4 La at 3.26 Å", "Pd1": "4 Ga at 2.47 Å, 4 Ni at 3.12 Å and 4 La at 3.26 Å", "Pd2": "5 Ga (1 at 2.51 and 4 at 2.56 Å) and 4 La at 3.35 Å", "Ga1 and Ga2": "4 Pd at 2.56 Å, 4 Ga at 3.12 Å and 4 La at 3.35 Å", "Ga3": "2 Ni at 2.47 Å, 3 Pd (2 at 2.47 and 1 at 2.51 Å) and 5 La (4 at 3.37 and 1 at 3.52 Å)"}, "lowest_mixture_of_other_formulas": [{"formula": "LaPd2Ga2", "space_group": "P4/nmm", "share_of_atoms": 0.5, "formation_energy_eV_per_atom": -0.87, "structure_is_from": "the Materials Project"}, {"formula": "LaNi2Ga3", "space_group": "Cmcm", "share_of_atoms": 0.3, "formation_energy_eV_per_atom": -0.612, "structure_is_by_analogy": true}, {"formula": "LaPd2Ga", "space_group": "Pnma", "share_of_atoms": 0.2, "formation_energy_eV_per_atom": -0.898, "structure_is_from": "the Materials Project"}], "energy_above_that_mixture_meV_per_atom": 16}, "notes_on_the_results": {"notes": ["In a separate calculation of its elastic constants at 0 K, a strain lowered the structure's energy, so it came out mechanically unstable. These values are for it undistorted.", "The formation energy is relative to double hcp La, ferromagnetic fcc Ni, fcc Pd (ferromagnetic in r²SCAN, unlike the real metal; the moments lower that metal by about 10 meV per Pd atom) and α-Ga.", "No lower state came from starting with parallel or opposed spins."]}, "run_times": {"relaxation_and_ground_state": ["The learned potential PET-OMat, first guess at the structure, which DFT may not use (10 atoms): 10 s on 4 vCPUs (AMD EPYC).", "r²SCAN single point, 9 runs (10 atoms): from 12 s (192 k-points, light settings) to 28 s (192 k-points, spin-polarised, light settings) on 4 vCPUs (AMD EPYC), summing to 3.0 min.", "r²SCAN single point, 3 runs (20 atoms, spin-polarised, light settings): from 21 s (98 k-points) to 32 s (128 k-points) on 16 vCPUs (AMD EPYC), summing to 75 s.", "r²SCAN relaxation (10 atoms, 196 k-points, 5 steps): 26 s on 4 vCPUs (AMD EPYC).", "r²SCAN single point with band energies (10 atoms, 256 k-points, bands at 126 k-points): 13 s on 16 vCPUs (AMD EPYC).", "Together these used 38 vCPU-minutes."]}}